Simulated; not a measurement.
{"material": "ZrO2 with Ti on 6.25% of the cation sites, as a (001) film at -1% biaxial strain", "series": ["Fluorite oxides with 2 Ti on cation sites, in a cell of 32 formula units, as a (001) film at -1% strain: the host changes", "ZrO2 with 2 X on cation sites, in a cell of 32 formula units, as a (001) film at -1% strain: the element X changes", "ZrO2 with 2 Ti on cation sites, in a cell of 32 formula units, as a (001) film: the strain changes"], "method": "Plane-wave PAW DFT in our DFT code, with static nuclei, in a neutral periodic cell of 32 formula units, Zr30Ti2O64. Structures were searched with the learned potential PET-MAD, which also proposed the steps, and relaxed on r²SCAN+rVV10's forces at the k-point (¼, ¼, ¼). Values in r²SCAN, PBEsol and LDA are each relaxed again in that functional, on its own lattice, and HSE06's are single points on the r²SCAN+rVV10 structures. Energies, gaps and charges are taken on four k-points that include Γ, after a search for lower electronic states, which also tries spin in the main method, and in the others if the gap is narrow. A gap is between the last filled and the first empty level there, a defect's included. The smooth cutoff is centred at 570 eV, or 510 eV in HSE06. The film is a bulk cell with no surfaces, whose plane is held at this strain from the same composition's stress-free polar phase (positive is tensile). It can stretch and shear out of that plane. The polar phase's long axis is a, its polar and spacer layers alternate along b, and its polar axis is c. Space groups are those of the pure oxides. Each phase was tested for a plateau by relaxing its atoms further, towards 0.001 eV/Å, and then its cell if they moved, and any fall of over 0.5 meV per formula unit was kept. The cations are in one fixed quasi-random arrangement. Coordinations are Hoppe's effective ones, with their weighted bond lengths. The search for the tetragonal phase leans against forms in which Hf and Zr lose their eighth bond, and of two searches for a sevenfold phase, one that keeps it whole is preferred to one that half collapses. Each rival phase is clamped to the same plane, in the lowest of the orientations that fit it best. The polar phase has the film's named orientation, and is listed again in its own lowest one, which is the fair match for its rivals. Lattices are in the first one's axes. The orientations that are tried follow the pure phase's shape and symmetry, so with dopants or vacancies an untried one can lie lower. The other methods keep the main one's orientations, which needn't be their lowest, as the functionals differ in how far they favour a denser one. A phase that wasn't found may last in an orientation that fits less well. Two cells' levels are lined up by the mean electrostatic potential at their O atoms. There is no vibrational, surface or interface energy.", "known_errors": ["The checks against measurements give mean differences, for r²SCAN+rVV10 unless another method is named. Our marks were set beforehand. A value's is in brackets, and changes between compositions or stresses have to be within 50% of their size, with 80% going the right way.", "The polar phase's lattice constants, against measured ones of HfO2 with Ce, Y or Zr and of ZrO2: 0.6% off on 16 values (mark 1%). This met our marks.", "The HSE06 gap, against a film of Hf0.5Zr0.5O2: 6% too high on 1 value (mark 10%). This met our marks.", "The tetragonal phase's energy over the monoclinic's at 0 K, against the heats of that change in hot HfO2 and ZrO2: 28% too high on 2 values (mark 30%); the change is 98% off. This missed our marks.", "Whether the dopants with which one lab found a high remanent polarisation (Y, La, Sr, Ba, Nd, Sm and Er) favour polar over monoclinic HfO2, at 6.25%, more than those with a low one (Al, Ga, In, Mg, Co and Ni): 42 of 42 pairs go the right way. This met our marks. The order within either group wasn't tested.", "Which way HfO2's phases move with more Y, Sr, Ba, Mg or Ce, against experiment: 5 of 6 go the right way. This met our marks. The wrong one is Mg's.", "Other dopants weren't checked, nor the effects of vacancies or strain.", "VASP's r²SCAN+rVV10 differs by 6% on 23 energies (of 36 meV per formula unit on average).", "In undoped crystals, on 33 energies (of 47 meV per formula unit on average), the differences from the RPA are 6% for r²SCAN+rVV10, 33% for r²SCAN, 13% for PBEsol, 35% for LDA and 50% for HSE06.", "A doped cell's stress-free phases are searched twice, the second time harder. So a lower form may remain.", "Another quasi-random arrangement of the dopants changed 84 energies between phases by 24% on average, and 28 meV per formula unit at most."], "energy_over_the_polar_phase_meV_per_formula_unit": {"monoclinic (P2₁/c)": {"r²SCAN+rVV10": -31.2, "r²SCAN": -44.3, "PBEsol": -47.9, "LDA": -35.5, "HSE06": -53.4, "methods_agree_on_the_sign": "yes"}, "antipolar orthorhombic (Pbca)": {"r²SCAN+rVV10": -16.6, "r²SCAN": -11.5, "PBEsol": -13.9, "LDA": -16.1, "HSE06": -9.0, "methods_agree_on_the_sign": "yes"}, "tetragonal (P4₂/nmc)": {"r²SCAN+rVV10": 19.3, "r²SCAN": 21.0, "PBEsol": 19.9, "LDA": 8.4, "HSE06": 19.6, "methods_agree_on_the_sign": "yes"}, "best-oriented polar": {"r²SCAN+rVV10": 0.0, "r²SCAN": 0.0, "PBEsol": 0.0, "LDA": 0.0, "HSE06": 0.0, "methods_agree_on_the_sign": "too close to tell"}}, "lowest_of_these": {"r²SCAN+rVV10": "monoclinic", "r²SCAN": "monoclinic", "PBEsol": "monoclinic", "LDA": "monoclinic", "HSE06": "monoclinic"}, "changes": {"from": "ZrO2 with Ti on 6.25% of the cation sites, as a (001) film at 0% biaxial strain", "the monoclinic (P2₁/c) phase's energy over that of the polar phase in the film's named orientation, in meV per formula unit": {"r²SCAN+rVV10": 0.7, "r²SCAN": -1.5, "PBEsol": 1.8, "LDA": 3.3, "HSE06": -1.0, "methods_agree_on_the_sign": "too close to tell"}, "the antipolar orthorhombic (Pbca) phase's energy over that of the polar phase in the film's named orientation, in meV per formula unit": {"r²SCAN+rVV10": -7.7, "r²SCAN": -9.4, "PBEsol": -6.8, "LDA": -5.4, "HSE06": -9.8, "methods_agree_on_the_sign": "yes"}, "the tetragonal (P4₂/nmc) phase's energy over that of the polar phase in the film's named orientation, in meV per formula unit": {"r²SCAN+rVV10": -1.1, "r²SCAN": 0.3, "PBEsol": -1.9, "LDA": -7.9, "HSE06": 0.0, "methods_agree_on_the_sign": "too close to tell"}, "the best-oriented polar phase's energy over that of the polar phase in the film's named orientation, in meV per formula unit": {"r²SCAN+rVV10": 0.0, "r²SCAN": 0.0, "PBEsol": 0.0, "LDA": 0.0, "HSE06": 0.0, "methods_agree_on_the_sign": "too close to tell"}, "the polar phase's gap, in eV": {"r²SCAN+rVV10": 0.01, "r²SCAN": -0.01, "PBEsol": 0.01, "LDA": 0.02, "HSE06": 0.03, "methods_agree_on_the_sign": "too close to tell"}, "the polar phase's last filled and first empty levels, in eV": {"HSE06": [0.02, 0.04]}}, "phases": {"polar orthorhombic (Pca2₁)": {"search": "PET-MAD relaxed 17 starts, of which 17 kept this phase, and r²SCAN+rVV10 refined 1.", "r²SCAN+rVV10": {"a_b_c_A": [5.212, 4.99, 5.098], "angles_deg": [90.2, 90.0, 90.0], "volume_per_cation_site_A3": 33.14, "by_element": {"Ti": {"coordination": 6.1, "bond_A": 2.019, "bader_charge_e": 2.36}, "Zr": {"coordination": 6.8, "bond_A": 2.137, "bader_charge_e": 2.69}, "O": {"coordination": 3.4, "bond_A": 2.126, "bader_charge_e": -1.33}}, "mean_anion_shifts_from_fluorite_A": {"tetragonal_along_a": 0.355, "polar_along_c": 0.294, "antipolar_along_c": 0.289}, "mean_stress_in_the_plane_GPa": -4.5, "rms_shift_from_the_pure_phase_A": 0.05}, "r²SCAN": {"a_b_c_A": [5.235, 5.002, 5.11], "angles_deg": [90.3, 90.0, 90.0]}, "PBEsol": {"a_b_c_A": [5.196, 4.98, 5.087], "angles_deg": [90.2, 90.0, 90.0]}, "LDA": {"a_b_c_A": [5.149, 4.945, 5.048], "angles_deg": [90.2, 90.0, 90.0]}, "gap_eV": {"r²SCAN+rVV10": 3.43, "r²SCAN": 3.42, "PBEsol": 3.04, "LDA": 3.06, "HSE06": 4.71}}, "monoclinic (P2₁/c)": {"search": "PET-MAD relaxed 19 starts, of which 19 kept this phase, and r²SCAN+rVV10 refined 2.", "r²SCAN+rVV10": {"a_b_c_A": [5.212, 4.99, 5.294], "angles_deg": [98.2, 90.0, 90.0], "volume_per_cation_site_A3": 34.07, "by_element": {"Ti": {"coordination": 5.9, "bond_A": 2.009, "bader_charge_e": 2.35}, "Zr": {"coordination": 6.7, "bond_A": 2.131, "bader_charge_e": 2.68}, "O": {"coordination": 3.4, "bond_A": 2.122, "bader_charge_e": -1.33}}, "mean_stress_in_the_plane_GPa": -4.4}, "r²SCAN": {"a_b_c_A": [5.235, 5.002, 5.327], "angles_deg": [98.4, 90.0, 90.0]}, "PBEsol": {"a_b_c_A": [5.196, 4.98, 5.307], "angles_deg": [98.6, 90.0, 90.0]}, "LDA": {"a_b_c_A": [5.149, 4.945, 5.258], "angles_deg": [98.6, 90.0, 90.0]}, "gap_eV": {"r²SCAN+rVV10": 3.55, "r²SCAN": 3.52, "PBEsol": 3.12, "LDA": 3.14, "HSE06": 4.78}, "last_filled_and_first_empty_levels'_shifts_from_the_polar_phase_eV": {"HSE06": [-0.1, -0.02]}}, "antipolar orthorhombic (Pbca)": {"search": "PET-MAD relaxed 19 starts, of which 19 kept this phase, and r²SCAN+rVV10 refined 2.", "r²SCAN+rVV10": {"a_b_c_A": [5.212, 4.99, 5.086], "angles_deg": [90.0, 89.9, 90.0], "volume_per_cation_site_A3": 33.06, "by_element": {"Ti": {"coordination": 6.4, "bond_A": 2.041, "bader_charge_e": 2.36}, "Zr": {"coordination": 6.8, "bond_A": 2.142, "bader_charge_e": 2.69}, "O": {"coordination": 3.4, "bond_A": 2.132, "bader_charge_e": -1.33}}, "mean_stress_in_the_plane_GPa": -2.5}, "r²SCAN": {"a_b_c_A": [5.235, 5.002, 5.095], "angles_deg": [90.0, 89.9, 90.0]}, "PBEsol": {"a_b_c_A": [5.196, 4.98, 5.076], "angles_deg": [90.0, 89.9, 90.0]}, "LDA": {"a_b_c_A": [5.149, 4.945, 5.038]}, "gap_eV": {"r²SCAN+rVV10": 3.42, "r²SCAN": 3.4, "PBEsol": 3.03, "LDA": 3.05, "HSE06": 4.67}, "last_filled_and_first_empty_levels'_shifts_from_the_polar_phase_eV": {"HSE06": [-0.12, -0.15]}}, "tetragonal (P4₂/nmc)": {"search": "PET-MAD relaxed 18 starts, of which 18 kept this phase, and r²SCAN+rVV10 refined 1.", "r²SCAN+rVV10": {"a_b_c_A": [5.212, 4.99, 5.095], "angles_deg": [90.6, 89.7, 90.0], "volume_per_cation_site_A3": 33.12, "by_element": {"Ti": {"coordination": 4.3, "bond_A": 1.897, "bader_charge_e": 2.33}, "Zr": {"coordination": 6.6, "bond_A": 2.142, "bader_charge_e": 2.7}, "O": {"coordination": 3.2, "bond_A": 2.122, "bader_charge_e": -1.34}}, "mean_stress_in_the_plane_GPa": -3.8, "rms_shift_from_the_pure_phase_A": 0.12, "share_of_Hf_and_Zr_with_eight_bonds_of_those_that_vacancies_allow": 1}, "r²SCAN": {"a_b_c_A": [5.235, 5.002, 5.108], "angles_deg": [90.8, 89.3, 90.0]}, "PBEsol": {"a_b_c_A": [5.196, 4.98, 5.082], "angles_deg": [90.6, 89.6, 90.0]}, "LDA": {"a_b_c_A": [5.149, 4.945, 5.04], "angles_deg": [90.4, 89.8, 90.0]}, "gap_eV": {"r²SCAN+rVV10": 3.87, "r²SCAN": 3.89, "PBEsol": 3.45, "LDA": 3.42, "HSE06": 5.15}, "last_filled_and_first_empty_levels'_shifts_from_the_polar_phase_eV": {"HSE06": [-0.15, 0.29]}}, "best-oriented polar": {"search": "PET-MAD relaxed 20 starts, of which 20 kept this phase, and r²SCAN+rVV10 refined 3.", "r²SCAN+rVV10": {"a_b_c_A": [5.212, 4.99, 5.098], "angles_deg": [90.2, 90.0, 90.0], "volume_per_cation_site_A3": 33.14, "by_element": {"Ti": {"coordination": 6.1, "bond_A": 2.019, "bader_charge_e": 2.36}, "Zr": {"coordination": 6.8, "bond_A": 2.137, "bader_charge_e": 2.69}, "O": {"coordination": 3.4, "bond_A": 2.126, "bader_charge_e": -1.33}}, "mean_stress_in_the_plane_GPa": -4.5}, "r²SCAN": {"a_b_c_A": [5.235, 5.002, 5.11], "angles_deg": [90.3, 90.0, 90.0]}, "PBEsol": {"a_b_c_A": [5.196, 4.98, 5.087], "angles_deg": [90.2, 90.0, 90.0]}, "LDA": {"a_b_c_A": [5.149, 4.945, 5.048], "angles_deg": [90.2, 90.0, 90.0]}, "gap_eV": {"r²SCAN+rVV10": 3.43, "r²SCAN": 3.42, "PBEsol": 3.04, "LDA": 3.06, "HSE06": 4.71}, "last_filled_and_first_empty_levels'_shifts_from_the_polar_phase_eV": {"HSE06": [0.0, 0.0]}}, "non-polar orthorhombic (Pbcn)": {"not_found": "It wasn't found without stress, so it wasn't tried as a film."}}, "r²SCAN+rVV10_structure_of_the_polar_phase": {"cell_A": [[10.423, 0.0, 0.0], [0.0, 9.98, 0.0], [-0.003, -0.043, 10.196]], "fractional_positions": {"Ti": "0.0191 0.0052 0.0005; 0.2309 0.5048 0.2519", "Zr": "0.0161 0.0092 0.4998; 0.9859 0.2391 0.2472; 0.9845 0.2397 0.7515; 0.0179 0.5099 0.0030; 0.0159 0.5081 0.4978; 0.9878 0.7421 0.2508; 0.9848 0.7423 0.7498; 0.2333 0.0103 0.2478; 0.2329 0.0077 0.7529; 0.2626 0.2423 0.0006; 0.2649 0.2420 0.5001; 0.2333 0.5099 0.7488; 0.2656 0.7407 0.0023; 0.2643 0.7380 0.4960; 0.5144 0.0108 0.0012; 0.5146 0.0085 0.4998; 0.4854 0.2441 0.2526; 0.4838 0.2420 0.7499; 0.5152 0.5101 0.9994; 0.5152 0.5090 0.4989; 0.4829 0.7386 0.2488; 0.4832 0.7415 0.7488; 0.7351 0.0087 0.2483; 0.7344 0.0104 0.7502; 0.7680 0.2392 0.9985; 0.7661 0.2409 0.4995; 0.7359 0.5090 0.2493; 0.7349 0.5101 0.7516; 0.7657 0.7449 0.0025; 0.7652 0.7410 0.5000", "O": "0.1326 0.1461 0.1258; 0.1176 0.1453 0.3761; 0.1333 0.1452 0.6277; 0.1113 0.1402 0.8812; 0.0703 0.4132 0.1859; 0.1873 0.4126 0.4243; 0.0667 0.4097 0.6781; 0.1830 0.4100 0.9280; 0.1399 0.6392 0.1312; 0.1179 0.6425 0.3745; 0.1313 0.6464 0.6257; 0.1165 0.6483 0.8785; 0.0640 0.9117 0.1723; 0.1821 0.9082 0.4259; 0.0652 0.9112 0.6805; 0.1800 0.9147 0.9381; 0.3824 0.1124 0.1271; 0.3664 0.1038 0.3758; 0.3818 0.1041 0.6265; 0.3647 0.1069 0.8770; 0.3123 0.3526 0.1885; 0.4369 0.3352 0.4368; 0.3155 0.3399 0.6819; 0.4333 0.3392 0.9345; 0.3830 0.6056 0.1240; 0.3624 0.5983 0.3686; 0.3813 0.6044 0.6225; 0.3668 0.6052 0.8741; 0.3168 0.8418 0.1808; 0.4338 0.8350 0.4328; 0.3133 0.8383 0.6817; 0.4317 0.8416 0.9304; 0.6344 0.1464 0.1257; 0.6173 0.1452 0.3748; 0.6319 0.1462 0.6250; 0.6161 0.1458 0.8756; 0.5660 0.4122 0.1829; 0.6851 0.4110 0.4311; 0.5653 0.4129 0.6832; 0.6856 0.4118 0.9327; 0.6344 0.6456 0.1251; 0.6168 0.6449 0.3749; 0.6323 0.6455 0.6252; 0.6169 0.6476 0.8758; 0.5645 0.9113 0.1815; 0.6847 0.9119 0.4329; 0.5647 0.9116 0.6820; 0.6837 0.9129 0.9334; 0.8887 0.0990 0.1189; 0.8683 0.1041 0.3728; 0.8822 0.1044 0.6242; 0.8677 0.1053 0.8743; 0.8185 0.3375 0.1811; 0.9354 0.3374 0.4313; 0.8156 0.3388 0.6828; 0.9347 0.3424 0.9313; 0.8858 0.6061 0.1267; 0.8676 0.6044 0.3758; 0.8830 0.6045 0.6261; 0.8682 0.6120 0.8778; 0.8144 0.8359 0.1869; 0.9352 0.8381 0.4329; 0.8154 0.8385 0.6846; 0.9373 0.8537 0.9374"}}, "run_times": ["one phase's search with PET-MAD, and its r²SCAN+rVV10 relaxations in our DFT code, 5 runs (96 atoms): 165 to 305 s each on 4 vCPUs (AMD EPYC).", "one phase's search with PET-MAD, and its r²SCAN+rVV10 relaxations in our DFT code, 5 runs (96 atoms): 132 to 259 s each on 8 vCPUs (AMD EPYC).", "tighter r²SCAN+rVV10 relaxations of the phases in our DFT code, 6 runs (96 atoms): 39 to 168 s each on 8 vCPUs (AMD EPYC, Intel Xeon).", "one phase's r²SCAN+rVV10 relaxations in our DFT code as a clamped film, with starts and steps from PET-MAD, 5 runs (96 atoms): 159 to 652 s each on 8 vCPUs (AMD EPYC, Intel Xeon).", "r²SCAN+rVV10 single points in our DFT code, with a search for lower electronic states and Bader charges (96 atoms): 3,559 s on 8 vCPUs (Intel Xeon).", "the phases, bands and saddle relaxed again in r²SCAN, in our DFT code, with steps from PET-MAD (96 atoms): 3,684 s on 8 vCPUs (Intel Xeon).", "tighter r²SCAN relaxations of the phases in our DFT code (96 atoms): 337 s on 8 vCPUs (Intel Xeon).", "r²SCAN single points in our DFT code, with a search for lower electronic states (96 atoms): 1,025 s on 8 vCPUs (Intel Xeon).", "the phases, bands and saddle relaxed again in PBEsol, in our DFT code, with steps from PET-MAD (96 atoms): 2,059 s on 8 vCPUs (Intel Xeon).", "tighter PBEsol relaxations of the phases in our DFT code (96 atoms): 239 s on 8 vCPUs (Intel Xeon).", "PBEsol single points in our DFT code, with a search for lower electronic states (96 atoms): 464 s on 8 vCPUs (Intel Xeon).", "the phases, bands and saddle relaxed again in LDA, in our DFT code, with steps from PET-MAD (96 atoms): 1,242 s on 8 vCPUs (Intel Xeon).", "tighter LDA relaxations of the phases in our DFT code (96 atoms): 215 s on 8 vCPUs (Intel Xeon).", "LDA single points in our DFT code, with a search for lower electronic states (96 atoms): 207 s on 8 vCPUs (Intel Xeon).", "HSE06 single points in our DFT code, with a search for lower electronic states (96 atoms): 3,554 s on 16 vCPUs (Intel Xeon)."]}